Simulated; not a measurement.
{"formula": "YGa2Al", "space_group": "Pnma", "property": "plasma frequency and Fermi velocity", "method": {"name": "r²SCAN", "program": "The DFT code and BoltzTraP2 26.3.1", "known_error": "In our tests on 28 metals, its plasma frequencies missed the measured ones by 13% in the median and were mostly too high, most of all in the magnets Fe and FeSn, at 1.7 and 2.6 times the measured."}, "notes": ["BoltzTraP2 interpolated the bands from 1075 irreducible k-points. The sums over the Fermi surface are at 300 K, without spin–orbit coupling. The plasma frequency is Drude's, unscreened. All electrons are taken to have one mean free path λ, which isn't calculated. Correlations that make electrons heavier are left out."], "values": {"plasma_frequency_eV": 2.03, "rms_fermi_velocity_1e5_m_per_s": 4.17, "resistivity_times_mean_free_path_1e-16_ohm_m2": 54.8, "lowest_plasma_frequency_eV": 1.68, "highest_plasma_frequency_eV": 2.39, "resistivity_times_mean_free_path_along_best_axis_1e-16_ohm_m2": 46.1, "resistivity_times_mean_free_path_along_worst_axis_1e-16_ohm_m2": 70.3}, "structure": {"cell": {"a": 13.803, "b": 4.169, "c": 10.907}, "sites": [["Y", "4c", 0.0506, 0.25, 0.2464], ["Y", "4c", 0.3009, 0.25, 0.46], ["Ga", "4c", 0.0398, 0.25, 0.9735], ["Ga", "4c", 0.1119, 0.25, 0.7714], ["Ga", "4c", 0.2953, 0.25, 0.7411], ["Ga", "4c", 0.3664, 0.25, 0.9473], ["Al", "4c", 0.0566, 0.25, 0.5492], ["Al", "4c", 0.2966, 0.25, 0.1662]], "relaxed_in": "r²SCAN", "starting_structure": "a calculated one from the Alexandria database"}, "ground_state": {"method": "r²SCAN", "program": "dft", "energy_above_hull_meV_per_atom": 5, "magnetic_order": "none"}, "notes_on_the_results": {"notes": ["The plasma frequency is 2.39 eV along c, 1.96 along b and 1.68 along a, with a root mean square of 2.03. On their own k-mesh, these sums have 0.18 states per eV and atom at the Fermi level.", "The resistivity times λ is 46.1 × 10⁻¹⁶ Ω m² along c, 53.3 along b and 70.3 along a, with a harmonic mean of 54.8."]}, "run_times": {"this_property": ["r²SCAN single point with band energies, 10 runs (32 atoms, 84 k-points): from 32 s (bands at 75 k-points) to 3.6 min (bands at 320 k-points) on 16 vCPUs, summing to 22 min.", "BoltzTraP2, band interpolation and Boltzmann transport, 5 runs (32 atoms): from 3 s (10 bands, 36 irreducible k-points) to 10 s (11 bands, 1,075 irreducible k-points) on 4 vCPUs (AMD EPYC), summing to 23 s.", "Together these used 5.8 vCPU-hours."]}}